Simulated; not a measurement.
{"formula": "La6RuBr10", "space_group": "P-1", "property": "relaxed structure and formation energy", "method": {"name": "r²SCAN+rVV10", "program": "dft", "known_error": "On compounds with a large volume per atom in our tests, it missed measured formation enthalpies by 0.06 eV per atom and volumes by 1.7% on average. Its competing phases and elements may have used any of our builds. Put on one zero, their energies agreed within 0.13 meV per atom in nine of ten, but about one magnetic run in fifty ended in another state."}, "notes": ["A learned potential took the relaxation's first steps, and DFT finished it. No distortion of lower symmetry was looked for, except any that an order of spins or orbitals brings, so the crystal may be unstable against one.", "The hull is built from a list of measured and predicted phases of these elements, in the same method. Most of those were relaxed by a learned potential and then loosely by DFT, which in a few left the potential's cell as it was.", "In our tests the cohesive energies of 22 transition metals missed by 0.4 eV per atom on average, and a compound carries its elements' errors in proportion.", "A label such as La1 counts that element's sites, in the structure's order.", "The formation energy is relative to double hcp La, hcp Ru and solid Br₂.", "Our list of phases has no other structure of this formula, so none was compared."], "caution": "Some of these results are doubtful; see the notes after them.", "values": {"formation_energy_eV_per_atom": -1.901, "energy_above_hull_meV_per_atom": 5, "cohesive_energy_eV_per_atom": 4.66, "band_gap_eV": 0.35, "gap_is_direct": false, "least_direct_gap_eV": 0.42, "density_g_per_cm3": 5.14, "volume_Å3_per_atom": 32.92, "magnetic_order": "none", "dimensions_of_bonding": 3, "is_polar": false, "nearest_neighbours_Å": {"La–Ru": 2.58, "La–Br": 2.97}, "neighbours": {"La1": "1 Ru at 3.04 Å, 6 Br at 3.04 to 3.39 Å and 1 La at 3.88 Å", "La2": "1 Ru at 2.58 Å, 5 Br at 3.04 to 3.19 Å and 4 La at 3.88 to 4.09 Å", "La3": "6 Br at 2.97 to 3.33 Å, 1 Ru at 2.99 Å and 2 La at 3.93 and 3.99 Å", "Ru": "6 La (2 at 2.58, 2 at 2.99 and 2 at 3.04 Å, the nearest two 180° apart) [octahedron, uneven bonds, angles 87 to 93°]", "Br1": "3 La (2 at 3.04 and 1 at 3.22 Å)", "Br2 and Br5": "4 La at 3.05 to 3.39 Å", "Br3": "3 La (1 at 2.97, 1 at 3.05 and 1 at 3.19 Å)", "Br4": "3 La (1 at 3.03, 1 at 3.05 and 1 at 3.33 Å)"}, "lowest_mixture_of_other_formulas": [{"formula": "La2Br5", "space_group": "P2_1/m", "share_of_atoms": 0.549, "formation_energy_eV_per_atom": -2.213, "structure_is_from": "the Materials Project"}, {"formula": "La3RuBr3", "space_group": "P2_1/m", "share_of_atoms": 0.412, "formation_energy_eV_per_atom": -1.527, "structure_is_by_analogy": true}, {"formula": "LaBr", "space_group": "P6_3/mmc", "share_of_atoms": 0.039, "formation_energy_eV_per_atom": -1.605, "structure_is_by_analogy": true}], "energy_above_that_mixture_meV_per_atom": 5}, "structure": {"cell": {"a": 7.866, "b": 9.136, "c": 9.917, "alpha": 118.95, "beta": 106.77, "gamma": 98.75}, "sites": [["La", "2i", 0.0009, 0.8427, 0.6513], ["La", "2i", 0.1166, 0.7672, 0.0383], ["La", "2i", 0.3989, 0.2534, 0.1766], ["Ru", "1a", 0, 0, 0], ["Br", "2i", 0.1306, 0.8767, 0.3849], ["Br", "2i", 0.1556, 0.5747, 0.7032], ["Br", "2i", 0.2694, 0.4648, 0.0431], ["Br", "2i", 0.4312, 0.3146, 0.5129], ["Br", "2i", 0.4473, 0.0483, 0.8307]], "relaxed_in": "r²SCAN+rVV10", "before_relaxation": {"source": "a guess, made by putting other elements into another crystal's structure, and relaxing or resizing it with learned potentials", "space_group": "P-1", "cell": {"a": 7.786, "b": 9.576, "c": 9.603, "alpha": 109.27, "beta": 106.76, "gamma": 96.77}, "sites": [["La", "2i", 0.0261, 0.9007, 0.7006], ["La", "2i", 0.1278, 0.7628, 0.0514], ["La", "2i", 0.3877, 0.2025, 0.1529], ["Ru", "1a", 0, 0, 0], ["Br", "2i", 0.0844, 0.8273, 0.3715], ["Br", "2i", 0.1925, 0.6354, 0.7363], ["Br", "2i", 0.2503, 0.4625, 0.086], ["Br", "2i", 0.3652, 0.2854, 0.4708], ["Br", "2i", 0.449, 0.0784, 0.826]]}}, "notes_on_the_results": {"notes": ["With a gap as narrow as this crystal's, r²SCAN+rVV10 can put the wrong valley lowest, as it does in Ge.", "The crystal's relaxation moved far from the starting structure.", "Through its 6 Br, La1 shares edges with 4 La, and corners with 7 La (La–Br–La 79 to 173°). Through its 5 Br, La2 shares edges with 2 La, and corners with 8 La (La–Br–La 79 to 173°). Through its 6 Br, La3 shares edges with 5 La, and corners with 5 La (La–Br–La 79 to 157°). That count leaves out Ru.", "The La₃RuBr₃ in the mixture lies 11 meV per atom below a measured form, which is in space group I4_132 (COD 4330783).", "No moments survive from a start with parallel spins. The first, coarse run had moments, which died in the relaxation.", "The band gap is indirect, from the zone-boundary point k = (0.5, 0, −0.5) to a point near k = (0.09, 0.02, 0.07). The least direct gap lies at a point near k = (−0.3, 0.03, 0.21). Here k is in the reciprocal axes of the conventional cell.", "In r²SCAN+rVV10, a gap as narrow as this crystal's is often half the real one, or less."]}, "run_times": {"relaxation_and_ground_state": ["The learned potential PET-MAD, first guess at the structure, which DFT may not use (17 atoms): 16 s on 4 vCPUs (AMD EPYC).", "r²SCAN+rVV10 single point, 5 runs (17 atoms): from 7 s (36 k-points, light settings) to 38 s (16 k-points, spin-polarised) on 16 vCPUs, summing to 1.8 min.", "r²SCAN+rVV10 relaxation, 4 runs (17 atoms): from 33 s (36 k-points, spin-polarised, 2 steps) to 3.4 min (36 k-points, spin-polarised, 13 steps) on 16 vCPUs (Intel Xeon), summing to 7.0 min.", "r²SCAN+rVV10 single point with band energies, 3 runs (17 atoms, 48 k-points): from 21 s (bands at 15 k-points) to 51 s (bands at 181 k-points) on 16 vCPUs (Intel Xeon), summing to 1.9 min.", "Together these used 2.9 vCPU-hours."]}}